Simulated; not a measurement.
{"material": "HfO2 with Ba on 6.25% of the cation sites and Nb on 12.5% of the cation sites, stress-free", "series": ["Fluorite oxides with 2 Ba on cation sites and 4 Nb on cation sites, in a cell of 32 formula units, stress-free: the host changes", "HfO2 with 2 X on cation sites and 4 Nb on cation sites, in a cell of 32 formula units, stress-free: the element X changes", "HfO2 with n Ba on cation sites and 2n Nb on cation sites, in a cell of 32 formula units, stress-free: the number n changes"], "method": "Plane-wave PAW DFT in our DFT code, with static nuclei, in a neutral periodic cell of 32 formula units, Hf26Nb4Ba2O64. Structures were searched with the learned potential PET-MAD, which also proposed the steps, and relaxed on r²SCAN+rVV10's forces at the k-point (¼, ¼, ¼). Values in r²SCAN, PBEsol and LDA are each relaxed again in that functional, on its own lattice, and HSE06's are single points on the r²SCAN+rVV10 structures. Energies, gaps and charges are taken on four k-points that include Γ, after a search for lower electronic states, which also tries spin in the main method, and in the others if the gap is narrow. A gap is between the last filled and the first empty level there, a defect's included. The smooth cutoff is centred at 570 eV, or 510 eV in HSE06. The cell's edges are free and its angles held, but for the monoclinic phase's own. The polar phase's long axis is a, its polar and spacer layers alternate along b, and its polar axis is c. Space groups are those of the pure oxides. Each phase was tested for a plateau by relaxing its atoms further, towards 0.001 eV/Å, and then its cell if they moved, and any fall of over 0.5 meV per formula unit was kept. The cations are in one fixed quasi-random arrangement. Coordinations are Hoppe's effective ones, with their weighted bond lengths. The search for the tetragonal phase leans against forms in which Hf and Zr lose their eighth bond, and of two searches for a sevenfold phase, one that keeps it whole is preferred to one that half collapses. Two cells' levels are lined up by the mean electrostatic potential at their O atoms. There is no vibrational, surface or interface energy.", "known_errors": ["The checks against measurements give mean differences, for r²SCAN+rVV10 unless another method is named. Our marks were set beforehand. A value's is in brackets, and changes between compositions or stresses have to be within 50% of their size, with 80% going the right way.", "The polar phase's lattice constants, against measured ones of HfO2 with Ce, Y or Zr and of ZrO2: 0.6% off on 16 values (mark 1%). This met our marks.", "The HSE06 gap, against a film of Hf0.5Zr0.5O2: 6% too high on 1 value (mark 10%). This met our marks.", "The tetragonal phase's energy over the monoclinic's at 0 K, against the heats of that change in hot HfO2 and ZrO2: 28% too high on 2 values (mark 30%); the change is 98% off. This missed our marks.", "Whether the dopants with which one lab found a high remanent polarisation (Y, La, Sr, Ba, Nd, Sm and Er) favour polar over monoclinic HfO2, at 6.25%, more than those with a low one (Al, Ga, In, Mg, Co and Ni): 42 of 42 pairs go the right way. This met our marks. The order within either group wasn't tested.", "Which way HfO2's phases move with more Y, Sr, Ba, Mg or Ce, against experiment: 5 of 6 go the right way. This met our marks. The wrong one is Mg's.", "Other dopants weren't checked, nor the effects of vacancies or strain.", "VASP's r²SCAN+rVV10 differs by 6% on 23 energies (of 36 meV per formula unit on average).", "In undoped crystals, on 33 energies (of 47 meV per formula unit on average), the differences from the RPA are 6% for r²SCAN+rVV10, 33% for r²SCAN, 13% for PBEsol, 35% for LDA and 50% for HSE06.", "A doped cell's stress-free phases are searched twice, the second time harder. So a lower form may remain.", "Another quasi-random arrangement of the dopants changed 84 energies between phases by 24% on average, and 28 meV per formula unit at most."], "doubts": ["Some of these results are doubtful; see the notes after them."], "energy_over_the_polar_phase_meV_per_formula_unit": {"monoclinic (P2₁/c)": {"r²SCAN+rVV10": -50.7, "r²SCAN": -69.1, "PBEsol": -65.9, "LDA": -52.8, "HSE06": -82.2, "methods_agree_on_the_sign": "yes"}, "antipolar orthorhombic (Pbca)": {"r²SCAN+rVV10": -21.1, "r²SCAN": -16.9, "PBEsol": -18.1, "LDA": -20.1, "HSE06": -15.6, "methods_agree_on_the_sign": "yes"}, "tetragonal (P4₂/nmc)": {"r²SCAN+rVV10": 16.0, "r²SCAN": -0.8, "PBEsol": 10.3, "LDA": 22.2, "HSE06": -10.6, "methods_agree_on_the_sign": "no"}, "non-polar orthorhombic (Pbcn)": {"r²SCAN+rVV10": -6.8, "r²SCAN": -44.1, "PBEsol": -7.2, "LDA": 39.2, "HSE06": -66.0, "methods_agree_on_the_sign": "no"}}, "lowest_of_these": {"r²SCAN+rVV10": "monoclinic", "r²SCAN": "monoclinic", "PBEsol": "monoclinic", "LDA": "monoclinic", "HSE06": "monoclinic"}, "r²SCAN+rVV10_over_the_polar_phase_in_two_other_quasi_random_arrangements_searched_once_meV_per_formula_unit": [{"monoclinic": -29.8, "antipolar": -19.9, "Pbcn": 8.5}, {"monoclinic": -16.6, "antipolar": -16.0, "Pbcn": 22.9}], "changes": {"from": "HfO2, stress-free", "the monoclinic (P2₁/c) phase's energy over the polar phase's, in meV per formula unit": {"r²SCAN+rVV10": -6.5, "r²SCAN": -7.4, "PBEsol": -5.1, "LDA": -3.2, "HSE06": -12.9, "methods_agree_on_the_sign": "yes"}, "the antipolar orthorhombic (Pbca) phase's energy over the polar phase's, in meV per formula unit": {"r²SCAN+rVV10": -1.3, "r²SCAN": -0.9, "PBEsol": -1.4, "LDA": -1.5, "HSE06": -2.2, "methods_agree_on_the_sign": "too close to tell"}, "the tetragonal (P4₂/nmc) phase's energy over the polar phase's, in meV per formula unit": {"r²SCAN+rVV10": -65.3, "r²SCAN": -83.5, "PBEsol": -65.0, "LDA": -46.1, "HSE06": -87.8, "methods_agree_on_the_sign": "yes"}, "the non-polar orthorhombic (Pbcn) phase's energy over the polar phase's, in meV per formula unit": {"r²SCAN+rVV10": -72.7, "r²SCAN": -64.5, "PBEsol": -69.8, "LDA": -83.8, "HSE06": -61.9, "methods_agree_on_the_sign": "yes"}, "the polar phase's gap, in eV": {"r²SCAN+rVV10": -2.22, "r²SCAN": -2.16, "PBEsol": -1.96, "LDA": -2.03, "HSE06": -2.34, "methods_agree_on_the_sign": "yes"}, "the polar phase's last filled and first empty levels, in eV": {"HSE06": [0.73, -1.61]}}, "phases": {"polar orthorhombic (Pca2₁)": {"search": "PET-MAD relaxed 51 starts, of which 51 kept this phase, and r²SCAN+rVV10 refined 2.", "r²SCAN+rVV10": {"a_b_c_A": [5.271, 5.061, 5.07], "volume_per_cation_site_A3": 33.81, "by_element": {"Nb": {"coordination": 6.4, "bond_A": 2.04, "bader_charge_e": 2.87}, "Hf": {"coordination": 6.6, "bond_A": 2.132, "bader_charge_e": 2.73}, "Ba": {"coordination": 6.8, "bond_A": 2.506, "bader_charge_e": 1.53}, "O": {"coordination": 3.2, "bond_A": 2.119, "bader_charge_e": -1.33}}, "mean_anion_shifts_from_fluorite_A": {"tetragonal_along_a": 0.368, "polar_along_c": 0.301, "antipolar_along_c": 0.306}, "rms_shift_from_the_pure_phase_A": 0.19}, "r²SCAN": {"a_b_c_A": [5.293, 5.076, 5.089]}, "PBEsol": {"a_b_c_A": [5.266, 5.06, 5.068]}, "LDA": {"a_b_c_A": [5.216, 5.018, 5.021]}, "gap_eV": {"r²SCAN+rVV10": 2.76, "r²SCAN": 2.82, "PBEsol": 2.42, "LDA": 2.34, "HSE06": 3.8}}, "monoclinic (P2₁/c)": {"search": "PET-MAD relaxed 51 starts, of which 51 kept this phase, and r²SCAN+rVV10 refined 2.", "r²SCAN+rVV10": {"a_b_c_A": [5.294, 5.15, 5.196], "angles_deg": [90.0, 90.0, 98.4], "volume_per_cation_site_A3": 35.04, "by_element": {"Nb": {"coordination": 6.2, "bond_A": 2.029, "bader_charge_e": 2.86}, "Hf": {"coordination": 6.6, "bond_A": 2.125, "bader_charge_e": 2.72}, "Ba": {"coordination": 6.7, "bond_A": 2.492, "bader_charge_e": 1.54}, "O": {"coordination": 3.2, "bond_A": 2.114, "bader_charge_e": -1.33}}}, "r²SCAN": {"a_b_c_A": [5.338, 5.177, 5.195], "angles_deg": [90.0, 90.0, 98.6]}, "PBEsol": {"a_b_c_A": [5.297, 5.152, 5.195], "angles_deg": [90.0, 90.0, 98.8]}, "LDA": {"a_b_c_A": [5.225, 5.097, 5.166], "angles_deg": [90.0, 90.0, 98.9]}, "gap_eV": {"r²SCAN+rVV10": 2.96, "r²SCAN": 2.98, "PBEsol": 2.59, "LDA": 2.64, "HSE06": 4.05}, "last_filled_and_first_empty_levels'_shifts_from_the_polar_phase_eV": {"HSE06": [-0.22, 0.02]}}, "antipolar orthorhombic (Pbca)": {"search": "PET-MAD relaxed 51 starts, of which 51 kept this phase, and r²SCAN+rVV10 refined 2.", "r²SCAN+rVV10": {"a_b_c_A": [5.256, 5.025, 5.085], "volume_per_cation_site_A3": 33.57, "by_element": {"Nb": {"coordination": 6.2, "bond_A": 2.034, "bader_charge_e": 2.86}, "Hf": {"coordination": 6.7, "bond_A": 2.137, "bader_charge_e": 2.73}, "Ba": {"coordination": 6.9, "bond_A": 2.507, "bader_charge_e": 1.53}, "O": {"coordination": 3.2, "bond_A": 2.121, "bader_charge_e": -1.33}}}, "r²SCAN": {"a_b_c_A": [5.266, 5.041, 5.103]}, "PBEsol": {"a_b_c_A": [5.251, 5.024, 5.082]}, "LDA": {"a_b_c_A": [5.209, 4.983, 5.034]}, "gap_eV": {"r²SCAN+rVV10": 2.65, "r²SCAN": 2.65, "PBEsol": 2.31, "LDA": 2.3, "HSE06": 3.71}, "last_filled_and_first_empty_levels'_shifts_from_the_polar_phase_eV": {"HSE06": [0.01, -0.07]}}, "tetragonal (P4₂/nmc)": {"search": "PET-MAD relaxed 99 starts, of which 99 kept this phase, and r²SCAN+rVV10 refined 11.", "r²SCAN+rVV10": {"a_b_c_A": [5.323, 5.094, 5.122], "volume_per_cation_site_A3": 34.72, "by_element": {"Nb": {"coordination": 5.2, "bond_A": 1.96, "bader_charge_e": 2.85}, "Hf": {"coordination": 6.2, "bond_A": 2.121, "bader_charge_e": 2.73}, "Ba": {"coordination": 7.7, "bond_A": 2.556, "bader_charge_e": 1.55}, "O": {"coordination": 2.9, "bond_A": 2.099, "bader_charge_e": -1.34}}, "rms_shift_from_the_pure_phase_A": 0.36, "share_of_Hf_and_Zr_with_eight_bonds_of_those_that_vacancies_allow": 0.19}, "r²SCAN": {"a_b_c_A": [5.438, 5.075, 5.189]}, "PBEsol": {"a_b_c_A": [5.31, 5.097, 5.12]}, "LDA": {"a_b_c_A": [5.225, 5.066, 5.066]}, "gap_eV": {"r²SCAN+rVV10": 3.31, "r²SCAN": 3.43, "PBEsol": 2.95, "LDA": 2.84, "HSE06": 4.39}, "last_filled_and_first_empty_levels'_shifts_from_the_polar_phase_eV": {"HSE06": [-0.47, 0.12]}}, "non-polar orthorhombic (Pbcn)": {"search": "PET-MAD relaxed 67 starts, of which 67 kept this phase, and r²SCAN+rVV10 refined 7.", "r²SCAN+rVV10": {"a_b_c_A": [5.669, 4.937, 5.224], "volume_per_cation_site_A3": 36.54, "by_element": {"Nb": {"coordination": 5.5, "bond_A": 1.986, "bader_charge_e": 2.88}, "Hf": {"coordination": 5.8, "bond_A": 2.087, "bader_charge_e": 2.73}, "Ba": {"coordination": 7.1, "bond_A": 2.566, "bader_charge_e": 1.57}, "O": {"coordination": 2.7, "bond_A": 2.07, "bader_charge_e": -1.34}}}, "r²SCAN": {"a_b_c_A": [5.715, 4.936, 5.247]}, "PBEsol": {"a_b_c_A": [5.668, 4.938, 5.219]}, "LDA": {"a_b_c_A": [5.576, 4.918, 5.16]}, "gap_eV": {"r²SCAN+rVV10": 3.45, "r²SCAN": 3.44, "PBEsol": 3.07, "LDA": 3.09, "HSE06": 4.51}, "last_filled_and_first_empty_levels'_shifts_from_the_polar_phase_eV": {"HSE06": [-0.65, 0.06]}}}, "r²SCAN+rVV10_structure_of_the_polar_phase": {"cell_A": [[10.542, 0.0, 0.0], [0.0, 10.122, 0.0], [0.0, 0.0, 10.141]], "fractional_positions": {"Nb": "0.0115 0.0093 0.0029; 0.5198 0.5112 0.5026; 0.4765 0.7443 0.7501; 0.7314 0.5190 0.2393", "Hf": "0.0163 0.0053 0.4990; 0.9857 0.2382 0.2532; 0.9782 0.2421 0.7501; 0.0121 0.5063 0.9981; 0.0164 0.5060 0.5026; 0.9859 0.7383 0.2481; 0.9871 0.7383 0.7467; 0.2377 0.0184 0.2490; 0.2320 0.0079 0.7535; 0.2611 0.2323 0.0037; 0.2647 0.2360 0.5097; 0.2290 0.5052 0.7556; 0.2597 0.7453 0.0079; 0.2629 0.7431 0.4987; 0.5179 0.0066 0.9984; 0.5129 0.0103 0.4993; 0.4804 0.2425 0.7543; 0.5154 0.5203 0.9938; 0.4860 0.7484 0.2562; 0.7371 0.0003 0.2543; 0.7333 0.0070 0.7486; 0.7629 0.2408 0.9955; 0.7657 0.2371 0.4988; 0.7330 0.5079 0.7498; 0.7696 0.7479 0.9955; 0.7677 0.7392 0.4988", "Ba": "0.2504 0.4934 0.2440; 0.4998 0.2516 0.2420", "O": "0.1200 0.1287 0.1151; 0.1154 0.1441 0.3763; 0.1309 0.1432 0.6297; 0.1050 0.1357 0.8767; 0.0346 0.4021 0.1679; 0.1738 0.4016 0.4684; 0.0554 0.4149 0.6964; 0.1809 0.4093 0.9401; 0.1132 0.6581 0.1132; 0.1081 0.6499 0.3847; 0.1355 0.6427 0.6278; 0.1144 0.6441 0.8726; 0.0602 0.9129 0.1743; 0.1791 0.9092 0.4326; 0.0668 0.9073 0.6794; 0.1813 0.9150 0.9340; 0.3711 0.0669 0.1074; 0.3639 0.0978 0.3887; 0.3840 0.1030 0.6313; 0.3661 0.1083 0.8712; 0.2740 0.2700 0.1920; 0.4259 0.3581 0.4706; 0.3093 0.3320 0.7021; 0.4331 0.3421 0.9524; 0.4022 0.6386 0.1093; 0.3901 0.6115 0.3982; 0.3900 0.6080 0.6359; 0.3604 0.6085 0.8750; 0.3052 0.8330 0.1967; 0.4294 0.8441 0.4347; 0.3146 0.8367 0.6833; 0.4307 0.8414 0.9146; 0.6550 0.1173 0.1113; 0.6339 0.1285 0.3890; 0.6290 0.1411 0.6310; 0.6152 0.1487 0.8755; 0.5622 0.4665 0.1861; 0.6726 0.4105 0.4306; 0.5624 0.4160 0.6847; 0.6815 0.4158 0.9310; 0.6470 0.6626 0.1215; 0.6233 0.6409 0.3733; 0.6310 0.6426 0.6218; 0.6094 0.6520 0.8657; 0.5652 0.9088 0.1799; 0.6761 0.8961 0.4267; 0.5616 0.8972 0.6820; 0.6831 0.9070 0.9215; 0.8895 0.1135 0.1194; 0.8708 0.1015 0.3724; 0.8802 0.1053 0.6235; 0.8639 0.0996 0.8755; 0.7871 0.3453 0.1861; 0.9264 0.3394 0.4300; 0.8094 0.3381 0.6804; 0.9250 0.3386 0.9256; 0.8741 0.6000 0.1250; 0.8602 0.6027 0.3695; 0.8825 0.6050 0.6241; 0.8636 0.6115 0.8732; 0.8230 0.8427 0.1725; 0.9283 0.8412 0.4279; 0.8160 0.8399 0.6800; 0.9409 0.8469 0.9309"}}, "notes_on_the_results": {"doubts": ["The cell that is listed as tetragonal is so only on average. It has distorted with the cell's own period, and only 19% of the Hf and Zr that could have eight bonds keep them. An undistorted tetragonal phase would lie higher."]}, "run_times": ["one phase's search with PET-MAD, and its r²SCAN+rVV10 relaxations in our DFT code, 20 runs (96 atoms): 145 to 1,557 s each on 8 vCPUs (AMD EPYC, AMD EPYC 9755, Intel Xeon).", "tighter r²SCAN+rVV10 relaxations of the phases in our DFT code, 13 runs (96 atoms): 70 to 148 s each on 8 vCPUs (AMD EPYC 9755).", "r²SCAN+rVV10 single points in our DFT code, with a search for lower electronic states and Bader charges (96 atoms): 2,208 s on 8 vCPUs (AMD EPYC 9755).", "the phases, bands and saddle relaxed again in r²SCAN, in our DFT code, with steps from PET-MAD (96 atoms): 5,773 s on 8 vCPUs (AMD EPYC 9755).", "tighter r²SCAN relaxations of the phases in our DFT code (96 atoms): 366 s on 8 vCPUs (AMD EPYC 9755).", "r²SCAN single points in our DFT code, with a search for lower electronic states (96 atoms): 959 s on 8 vCPUs (AMD EPYC 9755).", "the phases, bands and saddle relaxed again in PBEsol, in our DFT code, with steps from PET-MAD (96 atoms): 1,734 s on 8 vCPUs (AMD EPYC 9755).", "tighter PBEsol relaxations of the phases in our DFT code (96 atoms): 311 s on 8 vCPUs (AMD EPYC 9755).", "PBEsol single points in our DFT code, with a search for lower electronic states (96 atoms): 240 s on 8 vCPUs (AMD EPYC 9755).", "the phases, bands and saddle relaxed again in LDA, in our DFT code, with steps from PET-MAD (96 atoms): 2,155 s on 8 vCPUs (AMD EPYC 9755).", "tighter LDA relaxations of the phases in our DFT code (96 atoms): 322 s on 8 vCPUs (AMD EPYC 9755).", "LDA single points in our DFT code, with a search for lower electronic states (96 atoms): 236 s on 8 vCPUs (AMD EPYC 9755).", "HSE06 single points in our DFT code, with a search for lower electronic states, 2 runs (96 atoms): 81 to 107 s each on one H100.", "r²SCAN+rVV10 single points in our DFT code, with a search for lower electronic states, 3 runs (96 atoms): 218 to 311 s each on 8 vCPUs (AMD EPYC 9755)."]}